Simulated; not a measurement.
{"material": "amorphous Ge₂₅Si₉Se₅₀Te₁₆", "family": "selector and phase-change alloys", "design": {"base": "Se", "second": "Ge", "second_percent": 25, "third": "Si", "third_percent": 9, "fourth": "Te", "fourth_percent": 16}, "nominal_atomic_percent": {"Ge": 25.0, "Se": 50.0, "Si": 9.0, "Te": 16.0}, "method": "One cell of this glass, which learned potentials quenched from the melt and DFT then relaxed. One cell's values scatter about the glass's. The melts were cooled under a load, which was chosen to bring six trial glasses near their measured densities. So fast a quench leaves more disorder than a real glass has, and the composition may really crystallise or unmix. VASP then calculated the cells in r²SCAN+rVV10 at one k-point, without spin. A cell counts as relaxed if no force is over 0.15 eV/Å. A learned potential proposes how the ions follow a strain or a field, and directions in which it slides are pinned. That can leave one cell's modulus a fifth too high. The moduli are Voigt's averages, an upper bound. Neighbours are counted within 0.4 Å of the sum of their covalent radii but not across four-membered rings, and their means are over the atoms. The mean bond length averages each kind of bond's median. The formation energy is from the elements' crystals and molecules, whose runs had their own cutoff and k-meshes, with no correction. The electrons' responses are plain r²SCAN's. The spectrum is of independent electrons on a finer mesh, with the empty bands raised by HSE06's shift. Tauc's line is fitted where α is 100,000 to 400,000 per cm. The index is at 1550 nm, from that spectrum alone. The index leaves out the defects' absorption, below the Tauc gap or under 0.25 eV in r²SCAN. A nearly gapless cell's index can be a fifth from the others'.", "check_against_measurements": {"summary": "Against measurements on chalcogenide films and glasses, this method's mean error, and its root-mean-square error in a change, were: density 3% low and 4% (32 cases, and 1 with no value); Young's modulus 14% low and 20% (32 cases); index 7% high and 11% (18 cases); dielectric constant κ 4% high and 24% (8 cases, and 2 with no value); Tauc gap 22% low and 29% (27 cases). Over amorphous materials of all sorts, they were 1% high and 2% for 50 bond lengths, and 1% high and 13% for 53 coordination numbers. Between like materials the Tauc gap did no better than predicting no change. There were too few cases to judge dielectric constant κ. No formation energy or thermal conductivity was compared.", "properties": {"density": {"bar": "met", "least_change_taken_as_resolved": "10%"}, "Young's modulus": {"bar": "missed, with an error in a change of 20%, against a bar of 13% and 44% for predicting no change", "least_change_taken_as_resolved": "22%"}, "refractive index": {"bar": "missed, with an error in a change of 11%, against a bar of 3.5% and 22% for predicting no change", "least_change_taken_as_resolved": "13%"}, "mean bond length": {"bar": "missed, with an error in a change of 2.7% among films, against a bar of 2% and 22% for predicting no change", "least_change_taken_as_resolved": "4%"}, "mean coordination number": {"bar": "missed, with an error in a change of 13% (15% among films), against a bar of 10% and 69% for predicting no change", "least_change_taken_as_resolved": "17%"}}, "failed": {"Tauc gap, between like materials": "an error in a change of 29%, against a bar of 9% and 24% for predicting no change"}}, "atoms_in_the_cell": {"Ge": 25, "Se": 50, "Si": 9, "Te": 16}, "density_g_per_cm3": 4.097, "youngs_modulus_gpa": 13.058, "mean_coordination": 2.68, "mean_bond_length_angstrom": 2.418, "formation_energy_ev_per_atom": -0.191, "static_dielectric_constant": 9.7, "refractive_index": 2.615, "tauc_gap_ev": 1.096, "bulk_modulus_gpa": 11.337, "shear_modulus_gpa": 4.992, "electronic_dielectric_constant": 6.477, "hse06_gap_between_levels_at_gamma_ev": 1.114, "failures": [], "structure_from_the_learned_potential": {"cubic_cell_side_angstrom": 14.647, "positions_angstrom": {"Ge": [[5.953, 1.13, 5.727], [12.679, 14.621, 6.903], [3.165, 7.761, 1.753], [14.48, 6.13, 0.337], [5.296, 3.828, 8.539], [2.082, 3.816, 10.257], [11.576, 6.456, 4.992], [10.582, 0.267, 9.688], [6.558, 6.873, 10.614], [9.836, 12.889, 12.863], [5.231, 5.559, 1.997], [7.768, 12.202, 1.086], [6.472, 11.336, 9.244], [11.653, 8.912, 4.656], [1.348, 11.765, 9.259], [1.658, 13.586, 11.086], [13.949, 4.253, 7.161], [6.573, 3.063, 2.887], [4.137, 13.741, 14.454], [9.091, 3.359, 11.063], [13.164, 12.387, 11.306], [11.019, 5.392, 1.614], [0.704, 13.437, 6.111], [0.108, 0.941, 11.19], [12.135, 12.376, 0.655]], "Se": [[2.163, 7.662, 6.177], [10.699, 9.794, 6.646], [1.937, 9.649, 10.201], [13.861, 5.733, 4.932], [7.988, 8.081, 12.047], [1.832, 0.363, 4.706], [10.734, 14.298, 14.489], [3.35, 9.497, 3.368], [14.508, 2.981, 10.012], [13.998, 9.377, 4.417], [13.633, 11.522, 9.186], [0.684, 12.211, 2.498], [7.709, 7.232, 8.582], [4.724, 2.066, 3.97], [10.865, 13.447, 7.921], [13.943, 5.357, 12.786], [11.557, 3.395, 0.491], [4.337, 12.802, 3.561], [1.589, 3.76, 6.234], [10.399, 4.826, 3.835], [13.821, 8.065, 8.003], [1.966, 11.603, 6.931], [8.779, 10.786, 9.401], [11.117, 8.233, 10.092], [6.698, 10.437, 2.27], [8.58, 2.453, 13.244], [5.348, 11.011, 11.306], [2.768, 3.983, 12.515], [11.333, 11.192, 12.105], [5.585, 3.545, 0.781], [5.053, 9.924, 7.947], [10.47, 5.127, 11.828], [8.233, 11.29, 13.589], [12.607, 7.132, 1.446], [6.888, 5.287, 3.656], [3.177, 5.854, 3.138], [0.188, 0.247, 7.907], [2.638, 0.442, 1.118], [1.508, 5.914, 9.312], [8.994, 5.877, 0.487], [13.179, 12.918, 5.354], [0.039, 1.495, 13.484], [0.395, 12.405, 12.755], [4.289, 7.406, 10.869], [5.201, 7.409, 0.548], [4.689, 5.687, 7.197], [3.526, 2.34, 9.067], [12.436, 0.089, 11.305], [10.714, 6.072, 7.154], [8.793, 14.21, 11.112]], "Si": [[4.196, 9.538, 10.033], [2.361, 13.696, 2.897], [4.498, 11.025, 2.171], [11.546, 8.073, 7.882], [0.693, 3.669, 13.45], [2.408, 5.601, 7.233], [14.57, 7.741, 5.888], [9.869, 4.226, 13.823], [8.857, 8.598, 10.003]], "Te": [[1.257, 8.289, 0.091], [3.609, 11.203, 14.484], [10.564, 2.695, 8.809], [13.679, 14.126, 1.917], [8.022, 14.454, 4.818], [10.078, 12.208, 2.57], [8.788, 1.679, 2.944], [7.247, 2.711, 7.315], [10.149, 9.439, 2.65], [6.52, 14.462, 0.679], [0.892, 3.964, 1.266], [12.015, 2.329, 6.072], [3.87, 14.605, 11.998], [4.471, 14.096, 6.984], [6.38, 4.281, 10.976], [6.693, 13.84, 8.625]]}}, "structure_relaxed_by_dft": {"cubic_cell_side_angstrom": 14.837, "positions_angstrom": {"Ge": [[5.905, 1.047, 5.958], [12.947, 14.748, 7.018], [3.192, 7.85, 1.883], [14.654, 6.452, 0.441], [5.195, 3.814, 8.741], [1.83, 3.858, 10.317], [11.697, 6.575, 5.003], [10.859, 0.187, 9.811], [6.655, 6.929, 10.73], [10.255, 13.089, 13.021], [5.151, 5.48, 1.977], [8.025, 12.323, 1.135], [6.511, 11.434, 9.392], [11.85, 9.035, 4.651], [1.557, 11.866, 9.137], [2.036, 14.106, 10.886], [14.083, 4.369, 7.484], [6.546, 3.02, 3.021], [4.353, 13.942, 14.7], [9.083, 3.279, 11.263], [13.618, 12.538, 11.24], [11.045, 5.496, 1.634], [0.752, 13.507, 6.053], [0.197, 1.16, 11.499], [12.224, 12.689, 0.742]], "Se": [[2.121, 7.665, 6.238], [10.856, 9.942, 6.612], [1.97, 9.606, 10.034], [13.958, 5.76, 5.046], [8.115, 8.152, 12.133], [1.978, 0.286, 4.768], [10.99, 14.627, 14.614], [3.651, 9.571, 3.445], [14.449, 3.108, 10.074], [14.213, 9.436, 4.548], [13.944, 11.465, 9.22], [0.754, 12.378, 2.556], [7.77, 7.308, 8.679], [4.719, 2.089, 4.217], [11.113, 13.585, 7.994], [14.056, 5.824, 13.065], [11.653, 3.538, 0.498], [4.474, 12.912, 3.567], [1.456, 3.778, 6.438], [10.435, 4.977, 3.864], [13.917, 8.105, 8.086], [1.818, 11.524, 6.631], [8.846, 10.899, 9.534], [11.207, 8.365, 10.113], [6.891, 10.493, 2.176], [8.621, 2.517, 13.512], [5.344, 11.031, 11.414], [2.439, 3.837, 12.613], [11.825, 11.416, 12.318], [5.465, 3.388, 0.9], [5.138, 10.072, 8.015], [10.55, 5.058, 11.931], [8.719, 11.438, 13.858], [12.688, 7.203, 1.665], [6.891, 5.314, 3.575], [3.181, 5.922, 3.262], [0.283, 0.057, 7.972], [2.793, 0.404, 1.168], [1.56, 6.041, 9.427], [9.095, 6.011, 0.395], [13.375, 13.372, 5.159], [14.157, 1.938, 13.636], [0.712, 12.822, 12.578], [4.388, 7.432, 10.891], [5.024, 7.287, 0.458], [4.659, 5.568, 7.232], [3.408, 2.355, 9.276], [12.776, 0.002, 11.288], [10.764, 6.224, 7.156], [9.099, 14.301, 11.24]], "Si": [[4.206, 9.578, 10.061], [2.48, 13.833, 2.931], [4.696, 11.13, 2.173], [11.641, 8.201, 7.897], [0.378, 3.914, 13.637], [2.371, 5.63, 7.337], [14.708, 7.752, 5.983], [9.956, 4.292, 13.977], [8.941, 8.699, 10.069]], "Te": [[1.102, 8.696, 0.591], [3.748, 11.411, 14.713], [10.605, 2.642, 8.978], [14.128, 14.291, 1.545], [7.895, 14.532, 4.946], [10.123, 12.498, 2.839], [8.818, 1.802, 3.473], [7.164, 2.61, 7.615], [10.943, 9.872, 2.366], [6.792, 14.564, 0.72], [0.885, 4.243, 1.229], [12.25, 2.375, 6.473], [4.21, 0.045, 12.338], [4.455, 14.128, 7.18], [6.376, 4.342, 11.142], [6.67, 13.967, 8.871]]}}, "run_times": ["melt and quench on a learned NEP in LAMMPS, and an anneal on PET-MAD-S 1.6, 6 runs (100 atoms): 767 to 1,126 s each on 4 vCPUs (AMD EPYC, Intel Xeon).", "r²SCAN+rVV10 relaxation in VASP, 6 runs (100 atoms): 243 to 1,997 s each on 16 vCPUs (AMD EPYC, Intel Xeon).", "r²SCAN response to a field in VASP, 4 runs (100 atoms): 1,184 to 3,206 s each on 16 vCPUs (AMD EPYC, Intel Xeon).", "r²SCAN+rVV10 force constants in VASP, 4 runs (100 atoms): 632 to 848 s each on 16 vCPUs (AMD EPYC, Intel Xeon).", "r²SCAN+rVV10 elastic constants in VASP, 6 runs (100 atoms): 619 to 1,487 s each on 16 vCPUs (AMD EPYC, Intel Xeon).", "HSE06 levels in VASP, 4 runs (100 atoms): 158 to 228 s each on 16 vCPUs (AMD EPYC).", "r²SCAN optical spectrum in VASP, 4 runs (100 atoms): 408 to 918 s each on 16 vCPUs (AMD EPYC, Intel Xeon)."]}